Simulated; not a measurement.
{"formula": "CaPdBi3", "space_group": "Amm2", "property": "orbital make-up of the electronic states", "method": {"name": "r²SCAN+rVV10, with Löwdin's projections of the states", "program": "our DFT code", "known_error": "In our tests on 61 crystals, our DFT code and VASP agreed within 0.05 eV on a centre and 1 point on a share nine times in ten, but another choice of orbitals often changes a share by 10 to 60% of itself, and typically moves a centre by 0.1 eV, or by 0.3 for an early metal's d and 0.7 for a metal's p."}, "notes": ["Our DFT code projects the states on free atoms' orbitals, made orthogonal by Löwdin's method, and our own script averages over energy, so counts and shares are approximate.", "A shell's centre is the mean energy of the middle 80% of its filled states, over all its element's atoms, and its marks are the means around their 10% and 90% points. Its count includes its share of the bonds, so a formally empty shell has one too.", "Energies are from the Fermi level, and states are counted down to −12 eV, or −17 for Bi 6s and Bi 6p. A shell may have gaps between its marks, so its centre is a mean and needn't be a level. Weight in a distant band can pull a mark far out, and the centre too.", "Densities of states are of both spins, and are converged to about 5%, except beside narrow peaks and in dips. Those at the Fermi level are averaged over about 0.1 eV, so beside a steep edge they take in its tail.", "The rest of the states lies in shells that aren't named, such as most elements' outer s, or in no orbital, as between the atoms. Most metals' empty p shells aren't projected on, so their neighbours' counts and shares take in part of that weight.", "The empty d shell of Ca is projected on for the shares, and not for the counts.", "The d shell of Ca is wide enough to take in part of the neighbours' states, so its weight at the Fermi level can be too high.", "These states are calculated without spin–orbit coupling, which would split Bi 6p."], "structure": {"cell": {"a": 4.502, "b": 4.904, "c": 12.752}, "sites": [["Ca", "2a", 0, 0, 0], ["Pd", "2a", 0, 0, 0.3469], ["Bi", "2a", 0, 0, 0.7276], ["Bi", "2b", 0.5, 0, 0.2163], ["Bi", "2b", 0.5, 0, 0.4822]], "relaxed_in": "r²SCAN+rVV10", "starting_structure": "a calculated one from the Alexandria database"}, "values": {"filled_shells": {"Pd 4d": {"electrons_per_atom": 9.4, "centre_eV": -3.34, "lower_mark_eV": -4.5, "upper_mark_eV": -1.9}, "Bi 6s": {"electrons_per_atom": 1.9, "centre_eV": -10.92, "lower_mark_eV": -12.4, "upper_mark_eV": -6.0}, "Bi 6p": {"electrons_per_atom": 3.5, "centre_eV": -2.65, "lower_mark_eV": -5.5, "upper_mark_eV": -0.6}}, "states_at_the_fermi_level_per_eV_per_atom": 0.41, "mean_states_per_eV_per_atom_in_ranges_from_the_fermi_level": {"−1.5 to 0 eV": 0.56, "−0.3 to 0 eV": 0.42, "0 to 0.3 eV": 0.42, "0 to 1.5 eV": 0.44}, "shares_at_the_fermi_level_percent": {"Bi 6p": 69, "Pd 4d": 12, "Ca 3d": 10, "Bi 6s": 4, "the rest": 5}, "states_at_the_fermi_level_per_eV_per_atom_of_its_element": {"Ca 3d": 0.2, "Pd 4d": 0.24, "Bi 6s": 0.03, "Bi 6p": 0.47}}, "ground_state": {"method": "r²SCAN+rVV10", "program": "our DFT code", "energy_above_hull_meV_per_atom": 84, "magnetic_order": "none"}, "notes_on_the_results": {"notes": ["Within 1.5 eV of the Fermi level the density of states, per eV and atom and averaged over about 0.1 eV, is highest (0.83) at −0.80 eV. Within 1.5 eV of the Fermi level it is lowest (0.34) at +0.40 eV."]}, "run_times": {"this_property": ["Our DFT code, r²SCAN+rVV10 single point with density of states, 2 runs (5 atoms, 8×8×8 k-mesh, 2,940-point k-mesh for the density of states): 25 s each on 16 vCPUs (AMD EPYC).", "Of these, the runs added for the analysis of the shells (methods run: r²SCAN+rVV10) used 6.7 vCPU-minutes.", "Of these, the runs added for the analysis of the Fermi level (methods run: r²SCAN+rVV10) used 6.7 vCPU-minutes.", "A calculation may also rest on runs that weren't added for it."]}}